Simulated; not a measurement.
{"formula": "Nb2SnC", "space_group": "P6_3/mmc", "property": "the elastic constants, and the bulk, shear and Young's moduli", "method": {"name": "small strains, starting from the crystal as relaxed in vdW-DF-cx", "program": "VASP 6.6.1", "run_in": "vdW-DF-cx", "as_run": ["VASP strained the relaxed crystal, in vdW-DF-cx."], "in_general": "The cell is strained slightly along each independent direction, its atoms are relaxed, and the elastic constants are read from the stresses, in the ground state's own method and magnetic order. The moduli are Hill's means for a dense polycrystal at 0 K. They say how a perfect crystal gives at first, and nothing of when it yields or breaks. Our DFT code, VASP or ABINIT gives the forces and stresses, and our own scripts fit the constants to them. Outside our DFT code they also relax the atoms, and they correct VASP's stress for its cutoff."}, "notes": ["VASP strained the relaxed crystal, in vdW-DF-cx."], "structure": {"cell": {"a": 3.241, "c": 13.752}, "sites": [["Nb", "4f", "1/3", "2/3", 0.5831], ["Sn", "2c", "1/3", "2/3", 0.25], ["C", "2a", 0, 0, 0]], "relaxed_in": "vdW-DF-cx", "starting_structure": "a calculated one from the Materials Project"}, "values": {"bulk_modulus_in_GPa": 176, "shear_modulus_in_GPa": 88, "Young's_modulus_in_GPa": 226}, "notes_on_the_results": {"notes": ["Elastic constants in GPa (atoms relaxed under strains of about 2%, x along a and y in the plane of a and b): C₁₁ = 274, C₁₂ = 108, C₁₃ = 138, C₃₃ = 274, C₄₄ = 110.", "A polycrystal, by Hill's mean: bulk modulus 176 GPa, shear modulus 87.9 GPa, Young's modulus 226 GPa, Poisson's ratio 0.29."]}, "run_times": {"this_calculation": ["The learned potential PET-OMat, finite-difference Hessian to precondition DFT's relaxation, 4 runs (8 atoms): 9 to 10 s each on 4 vCPUs (AMD EPYC), summing to 39 s.", "VASP, vdW-DF-cx relaxation in a fixed cell for the elastic constants, 4 runs (8 atoms, 2,205 k-points): from 7.3 min (3 steps) to 47 min (4 steps) on 16 vCPUs, summing to 97 min.", "Together these used 26 vCPU-hours."]}}